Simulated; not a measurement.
{"formula": "PdCu5Au2", "space_group": "I4/mmm", "property": "electric field gradients and quadrupole couplings", "method": {"name": "r²SCAN", "program": "our DFT code", "known_error": "These runs use's own PAW data, which differ from the ground state's."}, "notes": ["The gradients are for atoms at rest. Vzz is the tensor's principal value of largest size. A coupling is the size of eQVzz/h, for the isotope's tabulated quadrupole moment Q (Stone, IAEA, INDC(NDS)-0833, 2021). A site's number counts its element's sites in the structure's order.", "Spin–orbit coupling is left out, which can move the gradients at and beside Au. In our tests it moved some heavy elements' by next to nothing, and Bi's in Bi₂Se₃ by over half.", "At Pd, Cu1 and Cu2, a coarser mesh of k-points may change the gradient by up to a quarter, or by 0.04 × 10²¹ V/m² where it is small."], "structure": {"cell": {"a": 5.46, "c": 7.226}, "sites": [["Pd", "2a", 0, 0, 0], ["Cu", "2b", 0, 0, 0.5], ["Cu", "8f", 0.25, 0.25, 0.25], ["Au", "4c", 0, 0.5, 0]], "relaxed_in": "r²SCAN", "starting_structure": "a calculated one from the Alexandria database"}, "values": {"sites": {"Pd": {"Vzz_1e21_V_per_m2": 2.96, "asymmetry": 0.0, "isotope": "105Pd", "quadrupole_coupling_size_MHz": 47.2, "highest_NQR_line_MHz": 14.2}, "Cu1": {"Vzz_1e21_V_per_m2": 1.41, "asymmetry": 0.0, "isotope": "63Cu", "quadrupole_coupling_size_MHz": 7.52, "highest_NQR_line_MHz": 3.76}, "Cu2": {"Vzz_1e21_V_per_m2": -1.8, "asymmetry": 0.72, "isotope": "63Cu", "quadrupole_coupling_size_MHz": 9.58, "highest_NQR_line_MHz": 5.18}, "Au": {"Vzz_1e21_V_per_m2": -10.2, "asymmetry": 0.57, "Vzz_axis": "at right angles to c (towards a neighbouring Pd)", "isotope": "197Au", "quadrupole_coupling_size_MHz": 135, "highest_NQR_line_MHz": 70.9}}}, "ground_state": {"method": "r²SCAN", "program": "our DFT code", "energy_above_hull_meV_per_atom": 10, "magnetic_order": "none"}, "notes_on_the_results": {"notes": ["By Löwdin's projections in our DFT code, Au's d orbitals hold 9.73 electrons, and dxy + dx²−y² − (dxz + dyz)/2 − dz² is +0.01, with z along the axis of Vzz. These counts move charge from anions to cations, so they compare only between sites with like neighbours, and to about 0.03 electron. A positive imbalance makes Vzz more positive, but uneven p orbitals, which aren't counted, often outweigh it.", "The gradient at Pd is what is left of large parts that cancel. In our repeats of gradients over 0.3 × 10²¹ V/m² that passed our other checks, our DFT code's and VASP's sizes differed by over a quarter at 3 of 36 sites of Pd.", "The gradient at Au is less sure than the known error says. Those of linear gold(I) were 11 to 38% too small, and those of square-planar gold(III) up to 1.9 mm/s off, most of all where the measured one is near zero."]}, "run_times": {"this_property": ["Our DFT code, r²SCAN single point with electric field gradients (8 atoms, 16×16×16 k-mesh): 99 s on 4 vCPUs (Intel Xeon).", "Our DFT code, r²SCAN single point with electric field gradients on a coarser k-mesh as a check (8 atoms, 12×12×12 k-mesh): 38 s on 4 vCPUs (Intel Xeon).", "Our DFT code, r²SCAN single point (8 atoms, 10×10×10 k-mesh): 26 s on 4 vCPUs (AMD EPYC).", "Together these used 11 vCPU-minutes."]}}